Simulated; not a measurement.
{"formula": "CaZn2Ti2O7", "space_group": "Imm2", "property": "large polarons", "method": {"name": "r²SCAN, by Fröhlich's model and Feynman's solution of it, from the band masses, the Born charges and the vibrations at Γ", "program": "dft", "known_error": "In our tests on six simple semiconductors and halides, the electrons' coupling lay within 20% of the value that follows from measurements in five (listed by Devreese, arXiv:cond-mat/0004497) and was half of it in CuCl (whose measured phonon we took from memory), and holes, edges of d or f bands and compounds of Pb, Bi or Po weren't tested."}, "notes": ["Masses are in electron masses, at the polar phonons' energy from each band edge, and α is the Fröhlich coupling. The model leaves out short-range forces, which can trap a carrier whatever its α.", "Here k is in the reciprocal vectors of the cell that is given.", "The remaining notes are on the crystal's structure and ground state.", "In a wide-gap oxide of Ti, V, Nb, Ta, Mo or W, the gap in r²SCAN is typically 0 to 15% below the measured edge of absorption, by our tests."], "values": {"electron_frohlich_coupling": 5.38, "electron_polaron_binding_meV": null, "electron_polaron_mass_m_e": null, "hole_frohlich_coupling": null, "hole_polaron_binding_meV": null, "hole_polaron_mass_m_e": null, "mean_longitudinal_polar_phonon_meV": 78}, "structure": {"cell": {"a": 3.569, "b": 16.103, "c": 4.915}, "sites": [["Ca", "2a", 0, 0, 0], ["Zn", "4d", 0, 0.2799, 0.4422], ["Ti", "4d", 0, 0.389, 0.939], ["O", "2b", 0, 0.5, 0.8087], ["O", "4d", 0, 0.1166, 0.3151], ["O", "4d", 0, 0.2665, 0.8498], ["O", "4d", 0, 0.3985, 0.3032]], "relaxed_in": "r²SCAN", "starting_structure": "a calculated one from the Alexandria database"}, "ground_state": {"method": "r²SCAN", "program": "dft", "energy_above_hull_meV_per_atom": 58, "magnetic_order": "none"}, "notes_on_the_results": {"notes": ["ε∞ is 4.51 and ε₀ is 16.7, and 1/ε∞ − 1/ε₀, as a mean over directions, is 0.161. The longitudinal polar modes that screen most lie between 51 and 103 meV.", "Electrons, at the zone-boundary point k = (0, 1, 0): the conductivity mass is 4.3, and α uses ⟨√m⟩² = 6.0. Summed over the polar modes, α is 5.38, and with a mean phonon of 76 meV the length √(ħ/2mω) is 2.9 Å. The polaron is bound by 444 meV, and its mass is 30. With the band's anisotropy, the coupling adds to the polaron's mass, to first order, as α = 6.85 would in a round band. By direction and band, the masses run from about 2.5 to 32 or more, so one mass stands for them only roughly. The polaron's binding and mass count as no value, and α is rough, since the length is too short for a model that treats the crystal as a continuum. Many carriers would lie further from the edge than the band was followed, so the conductivity mass and the polaron's mass are rough.", "Holes, at the zone-boundary point k = (0.5, 0.5, 0.5): the conductivity mass is 5.4, and α uses ⟨√m⟩² = 5.9. Summed over the polar modes, α is 5.39, and with a mean phonon of 76 meV the length √(ħ/2mω) is 2.9 Å. The polaron is bound by 444 meV, and its mass is 41. With the band's anisotropy, the coupling adds to the polaron's mass, to first order, as α = 7.49 would in a round band. By direction and band, the masses run from about 1.8 to 22 or more, so one mass stands for them only roughly. The polaron's binding and mass are unsure, and α is rough, since the length is too short for a model that treats the crystal as a continuum. Many carriers would lie further from the edge than the band was followed, so the conductivity mass and the polaron's mass are rough. None of these numbers for the holes counts as a value, since in some directions their band turns back short of the energy at which its mass is fitted, so that the fitted masses jump from one direction to the next.", "Each band within 0.12 eV of an edge is calculated out to 0.4 Å⁻¹ from it, and interpolated smoothly between the calculated directions. The conductivity mass is from the carriers' mean squared speed in those bands, by Boltzmann's weights. Their kT is set to two fifths of the phonons' energy, so that a parabolic band's current would be carried at that energy.", "For the coupling and the range of masses, a band is taken as a parabola in each direction, which understates α and the polaron's mass where it flattens further out. Where it doesn't reach the phonons' energy, the parabola is fitted where it comes nearest to that, and is rough. In the coupling, a split-off band counts by its Boltzmann factor at 300 K, or is left out if it's over 0.04 eV away and flat in some direction. A polaron's mass is the conductivity mass times the factor that Feynman's whole solution gives for the ellipsoid that best fits its band."]}, "run_times": {"this_property": ["r²SCAN DFPT Γ-point phonons, permittivity and Born charges with their ground state (12 atoms, 80 k-points, further k-points of its own for the field's response): 13 s on 16 vCPUs (AMD EPYC).", "r²SCAN single point with band energies, 2 runs (12 atoms, 80 k-points): 23 s (bands at 56 k-points) and 32 s (bands at 98 k-points) on 4 vCPUs (Intel Xeon).", "Together these used 7.1 vCPU-minutes."]}}